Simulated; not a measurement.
{"material": "amorphous SiO₂/largely crystalline HfO₂ with an oxide layer of 50% Mg and 50% Tm, at 3.6×10¹⁴ cations/cm²", "family": "thinner and thicker dipole layers between amorphous silica and largely crystalline hafnia", "design": {"dopant": "Mg", "codopant": "Tm", "share": 50, "cations": 4}, "added_cations_1e14_per_cm2": {"Mg": 1.81, "Tm": 1.81}, "method": "Learned potentials made this structure. NEP89 quenched the two films, and PET-MAD relaxed them, and then, with every mass set to 25 u, melted the middle of the stack at 5000 K, held it at 3200 K for 4.5 ps, cooled it to 1400 K in 9 ps and then to 100 K, and relaxed it. r²SCAN in our DFT code at 500 eV (PAW, Γ point, dipole correction) then relaxed it for up to 12 steps, towards 0.12 eV/Å. Atoms tagged 0 stayed where the potentials put them, and those tagged 2 moved as one body. The undoped stacks' and crystalline oxides' values were calculated beforehand in our DFT code, with the same PAW files. A threshold shift is the vacuum step of a blank, which is the same stack with a layer of HfO₂, less this stack's. The learned potential is poor for open 4f shells, so it melted Lu in place of Tm, and only the DFT relaxation tells the two apart. There Tm is trivalent, with its 4f electrons held in the core, so their levels are left out of the gap. The blank's layer has as many cations as this one. What HSE06 adds to the blank is taken from a blank with eight. No cell was tested for whether bonds still join the silica to the hafnia.", "check_against_measurements": "At this dose the method failed its check. With La, Al and Y, mean shifts from the blank were 0.165 V off, where predicting no shift gives 0.166, though the three came out in the measured order. From the stack with no layer, which wasn't the check's zero, they were 0.05 V off. The measured values were interpolated or scaled from other doses, and the other elements and quantities are unchecked at this one. Measured with Mg alone, in other stacks: −0.2 V (Ritzenthaler et al., ICICDT 2015) and −0.5 V (Sato et al., VLSI Symposium 2008), both at unknown doses. No measured shift was compared for Tm.", "limits": "There is no silicon channel, gate metal or fixed charge, and the layer was put at the interface by hand. The potentials have no explicit long-range electrostatics. PET-MAD's energies favour large dipoles more than r²SCAN's do, so it probably exaggerates differences between layers. The slab's free faces can set its gap. The melt's height is fixed by an assumed volume for each oxide, which the added thickness mostly repeats.", "note": "This is one small glass. Its step scatters from glass to glass by 0.6 to 1.2 V, depending on the layer, so only the mean of many is a prediction. A state's shares are as our DFT code divides it among the atoms, and another division would give other shares.", "caution": "Some of these results are doubtful; see the notes after them.", "zero_of_the_shifts": "The blank only adds HfO₂ to HfO₂, which should shift nothing, yet its vacuum step lies 0.21 ± 0.05 V from that of the stack with no layer, for an unknown cause. So the zero of these shifts is unsure by about that much, and those from the blank were mostly more negative than the measured ones.", "threshold_shift_of_all_cells_V": {"mean": -0.26, "standard_error": 0.084, "cells": 127, "mean_from_the_stack_with_no_layer": -0.047}, "r2SCAN": {"vacuum_step_hafnia_less_silica_eV": -0.784, "slab_gap_eV": 4.445, "highest_filled_state_shares": {"O": 0.95, "Si": 0.0, "Hf": 0.05, "Tm": 0.0, "Mg": 0.0}, "lowest_empty_state_shares": {"O": 0.4, "Si": 0.0, "Hf": 0.59, "Tm": 0.0, "Mg": 0.0}, "threshold_shift_V": 0.27, "largest_force_left_eV_per_angstrom": 0.083, "dopants": {"Mg": {"effective_coordination_number": 4.15, "oxygen_bond_angstrom": 1.986, "share_of_its_oxygens_on_Si": 0.86, "share_of_its_oxygens_on_Hf": 0.29}, "Tm": {"effective_coordination_number": 5.61, "oxygen_bond_angstrom": 2.231, "share_of_its_oxygens_on_Si": 0.46, "share_of_its_oxygens_on_Hf": 0.77}}, "Si_O_Si_bridges": 42, "oxygens_on_one_Si": 12, "O_O_bonds": 0}, "structure_from_the_learned_potentials": {"cell_angstrom": [10.5, 10.5, 28.0], "elements": "O O O Si O O Si O O Si Si Si O O Si Si O Si O Si O Si Si Si O O Si O Si O O O Si Si O O Si O O Si O O Si O O O O O O O O O O Si O Si Si O O Si O O O O O O O O Si O O O O Hf Hf O O O O O O O O Hf Hf O O Hf O O O Hf O O O O Hf Hf O O O O Hf O Hf O O O Hf O Hf Hf O O O O O Hf Hf Hf O O O Hf Hf O O Hf O Hf O O O Hf O Hf O O O O Hf O Hf O O O Tm O O Mg Tm O Mg", "tags": "011011110011110001000010000011011101011110111101000011001110011110001010212112212221211212111111112222111222212212111221122122111222221121122211111111111", "positions_angstrom": [[9.99, 1.163, 5.674], [4.836, 1.953, 12.329], [0.908, 8.923, 14.439], [6.334, 0.602, 7.464], [10.462, 8.526, 9.613], [7.143, 0.773, 13.73], [6.412, 1.832, 12.665], [1.196, 9.263, 11.854], [8.33, 4.993, 8.167], [7.31, 4.896, 9.431], [0.094, 1.581, 9.518], [3.628, 7.587, 9.617], [7.594, 9.423, 10.986], [0.682, 2.812, 10.373], [10.016, 8.405, 8.055], [2.273, 7.023, 7.284], [2.165, 5.665, 6.386], [8.165, 5.651, 11.579], [5.89, 4.426, 8.75], [10.462, 2.546, 6.463], [2.137, 4.033, 8.456], [7.879, 7.685, 6.241], [3.62, 3.095, 12.343], [8.198, 4.75, 6.55], [9.816, 9.944, 7.554], [5.176, 10.099, 6.912], [4.969, 8.501, 7.134], [7.59, 0.715, 6.446], [4.588, 9.064, 13.912], [7.134, 6.317, 10.384], [8.616, 7.689, 7.678], [5.833, 8.632, 12.923], [0.393, 5.742, 11.992], [1.652, 8.355, 13.138], [2.608, 6.528, 8.809], [8.004, 4.195, 10.748], [9.007, 10.452, 6.229], [10.213, 4.631, 12.951], [3.246, 3.404, 10.796], [7.72, 0.346, 10.246], [3.247, 8.354, 13.406], [3.49, 7.952, 6.69], [5.368, 3.828, 14.305], [1.217, 6.824, 12.847], [9.172, 0.997, 10.01], [5.249, 8.563, 15.332], [8.546, 9.016, 5.477], [7.042, 1.473, 11.229], [6.987, 0.029, 8.829], [0.841, 7.789, 7.334], [8.214, 6.169, 5.707], [1.482, 3.083, 6.103], [4.356, 7.111, 10.907], [3.938, 1.127, 15.424], [6.249, 7.796, 6.396], [5.566, 3.624, 7.352], [1.869, 3.88, 10.059], [7.72, 5.738, 13.138], [1.151, 0.384, 9.696], [2.477, 4.132, 6.871], [10.492, 2.224, 8.046], [7.837, 3.422, 16.571], [5.712, 5.083, 15.245], [2.672, 8.895, 9.73], [4.44, 4.329, 13.088], [5.664, 2.043, 7.664], [4.088, 3.887, 6.723], [4.992, 8.235, 8.723], [1.223, 9.371, 10.244], [6.736, 4.058, 6.303], [1.355, 5.214, 10.813], [9.41, 3.754, 6.12], [3.434, 0.288, 20.509], [9.752, 8.914, 15.489], [2.021, 5.545, 20.994], [2.168, 4.189, 16.728], [2.503, 1.978, 18.863], [8.642, 2.046, 22.473], [8.644, 9.042, 22.475], [2.144, 5.615, 18.902], [0.906, 0.295, 20.708], [6.157, 3.796, 20.709], [0.584, 9.046, 22.52], [8.045, 1.662, 15.454], [9.938, 0.294, 22.101], [5.958, 7.128, 17.391], [2.713, 7.178, 16.857], [2.022, 9.045, 20.994], [5.011, 3.276, 17.564], [8.643, 5.546, 22.476], [7.11, 0.576, 16.932], [6.084, 4.915, 17.295], [7.521, 2.093, 18.971], [9.951, 2.002, 18.161], [7.834, 8.443, 16.349], [8.59, 8.372, 13.973], [3.842, 7.28, 18.432], [8.92, 3.662, 18.426], [8.685, 7.289, 20.516], [3.392, 9.043, 22.467], [8.686, 0.29, 20.518], [0.583, 2.046, 22.522], [6.083, 9.281, 17.117], [4.619, 5.445, 18.601], [1.126, 5.99, 17.122], [6.158, 0.297, 20.708], [3.432, 3.792, 20.511], [0.904, 3.795, 20.706], [4.685, 7.295, 22.096], [7.455, 5.333, 18.766], [7.274, 9.046, 21.001], [2.02, 2.046, 20.993], [7.694, 9.067, 18.748], [5.831, 2.045, 22.522], [2.361, 2.796, 13.266], [4.794, 2.502, 15.072], [9.903, 5.409, 18.179], [4.685, 0.294, 22.094], [9.938, 3.794, 22.1], [9.062, 4.677, 14.632], [2.423, 1.417, 15.835], [0.907, 7.294, 20.708], [6.159, 7.296, 20.71], [3.303, 3.82, 18.352], [4.685, 3.795, 22.095], [5.832, 5.545, 22.523], [8.11, 5.944, 16.061], [8.59, 0.546, 18.386], [9.623, 2.718, 14.764], [7.272, 2.046, 21.0], [3.39, 2.043, 22.464], [3.392, 5.546, 22.465], [0.585, 5.544, 22.52], [9.938, 7.294, 22.1], [2.182, 9.103, 18.846], [8.412, 7.069, 17.885], [3.434, 7.291, 20.509], [4.766, 9.159, 18.634], [0.238, 5.18, 15.442], [8.683, 3.793, 20.518], [7.273, 5.546, 21.002], [5.832, 9.047, 22.522], [3.268, 0.138, 18.436], [10.219, 7.699, 17.061], [9.416, 0.288, 16.083], [9.56, 6.409, 11.301], [1.332, 3.06, 15.047], [4.498, 0.308, 16.75], [6.791, 3.179, 13.629], [6.07, 8.002, 10.834], [6.879, 7.166, 14.762], [4.23, 0.127, 14.166], [7.587, 9.536, 12.887]]}, "structure_after_r2SCAN": {"cell_angstrom": [10.5, 10.5, 28.0], "elements": "O O O Si O O Si O O Si Si Si O O Si Si O Si O Si O Si Si Si O O Si O Si O O O Si Si O O Si O O Si O O Si O O O O O O O O O O Si O Si Si O O Si O O O O O O O O Si O O O O Hf Hf O O O O O O O O Hf Hf O O Hf O O O Hf O O O O Hf Hf O O O O Hf O Hf O O O Hf O Hf Hf O O O O O Hf Hf Hf O O O Hf Hf O O Hf O Hf O O O Hf O Hf O O O O Hf O Hf O O O Tm O O Mg Tm O Mg", "tags": "011011110011110001000010000011011101011110111101000011001110011110001010212112212221211212111111112222111222212212111221122122111222221121122211111111111", "positions_angstrom": [[9.99, 1.163, 5.674], [4.808, 1.713, 12.192], [0.918, 8.803, 14.441], [6.334, 0.602, 7.464], [10.459, 8.511, 9.61], [7.072, 0.562, 13.635], [6.37, 1.65, 12.585], [1.164, 9.143, 11.864], [8.33, 4.993, 8.167], [7.31, 4.896, 9.431], [0.108, 1.542, 9.506], [3.637, 7.556, 9.622], [7.625, 9.347, 10.93], [0.647, 2.791, 10.361], [10.016, 8.405, 8.055], [2.273, 7.023, 7.284], [2.165, 5.665, 6.386], [8.199, 5.525, 11.564], [5.89, 4.426, 8.75], [10.462, 2.546, 6.463], [2.137, 4.033, 8.456], [7.879, 7.685, 6.241], [3.574, 2.826, 12.223], [8.198, 4.75, 6.55], [9.816, 9.944, 7.554], [5.176, 10.099, 6.912], [4.969, 8.501, 7.134], [7.59, 0.715, 6.446], [4.571, 8.858, 13.789], [7.176, 6.275, 10.398], [8.616, 7.689, 7.678], [5.827, 8.471, 12.805], [0.394, 5.584, 12.016], [1.623, 8.215, 13.132], [2.608, 6.528, 8.809], [7.994, 4.113, 10.696], [9.007, 10.452, 6.229], [10.186, 4.436, 12.903], [3.239, 3.205, 10.686], [7.756, 0.282, 10.222], [3.226, 8.138, 13.309], [3.49, 7.952, 6.69], [5.266, 3.604, 14.202], [1.133, 6.687, 12.92], [9.205, 0.921, 9.979], [5.214, 8.34, 15.202], [8.546, 9.016, 5.477], [7.09, 1.42, 11.18], [6.987, 0.029, 8.829], [0.841, 7.789, 7.334], [8.214, 6.169, 5.707], [1.482, 3.083, 6.103], [4.392, 7.01, 10.859], [3.885, 0.878, 15.309], [6.249, 7.796, 6.396], [5.566, 3.624, 7.352], [1.874, 3.81, 10.045], [7.706, 5.534, 13.1], [1.177, 0.353, 9.722], [2.477, 4.132, 6.871], [10.492, 2.224, 8.046], [7.814, 3.161, 16.389], [5.612, 4.865, 15.122], [2.69, 8.863, 9.776], [4.335, 4.082, 12.985], [5.664, 2.043, 7.664], [4.088, 3.887, 6.723], [4.992, 8.235, 8.723], [1.228, 9.33, 10.262], [6.736, 4.058, 6.303], [1.443, 5.128, 10.876], [9.41, 3.754, 6.12], [3.361, -0.02, 20.34], [9.711, 8.655, 15.405], [1.948, 5.237, 20.824], [2.154, 3.896, 16.547], [2.432, 1.681, 18.699], [8.569, 1.738, 22.304], [8.571, 8.734, 22.305], [2.078, 5.298, 18.739], [0.833, -0.013, 20.539], [6.084, 3.488, 20.54], [0.511, 8.738, 22.351], [7.988, 1.38, 15.348], [9.865, -0.014, 21.931], [5.851, 6.858, 17.224], [2.64, 6.865, 16.682], [1.949, 8.736, 20.825], [4.976, 3.0, 17.404], [8.57, 5.238, 22.306], [7.048, 0.294, 16.8], [6.012, 4.674, 17.163], [7.473, 1.801, 18.796], [9.896, 1.732, 18.005], [7.79, 8.166, 16.25], [8.58, 8.135, 13.877], [3.764, 6.99, 18.257], [8.866, 3.382, 18.278], [8.612, 6.981, 20.347], [3.319, 8.734, 22.298], [8.613, -0.018, 20.348], [0.51, 1.738, 22.352], [6.024, 9.016, 17.008], [4.547, 5.158, 18.457], [1.074, 5.66, 16.985], [6.085, -0.011, 20.539], [3.359, 3.484, 20.341], [0.831, 3.487, 20.536], [4.612, 6.987, 21.926], [7.394, 5.041, 18.619], [7.201, 8.738, 20.832], [1.947, 1.738, 20.824], [7.613, 8.776, 18.622], [5.758, 1.737, 22.353], [2.31, 2.463, 13.11], [4.71, 2.264, 14.944], [9.862, 5.124, 18.093], [4.612, -0.014, 21.925], [9.865, 3.486, 21.93], [8.938, 4.359, 14.562], [2.365, 1.139, 15.717], [0.834, 6.986, 20.538], [6.086, 6.988, 20.541], [3.26, 3.509, 18.184], [4.612, 3.486, 21.925], [5.759, 5.236, 22.353], [8.019, 5.658, 15.978], [8.55, 0.255, 18.237], [9.53, 2.387, 14.564], [7.199, 1.738, 20.831], [3.317, 1.735, 22.295], [3.319, 5.238, 22.296], [0.512, 5.236, 22.351], [9.864, 6.986, 21.93], [2.085, 8.803, 18.671], [8.39, 6.787, 17.782], [3.361, 6.982, 20.34], [4.666, 8.87, 18.48], [0.106, 4.78, 15.404], [8.61, 3.485, 20.348], [7.2, 5.238, 20.833], [5.759, 8.739, 22.352], [3.168, -0.158, 18.259], [10.171, 7.379, 16.921], [9.366, 0.008, 16.015], [9.595, 6.269, 11.282], [1.24, 2.759, 14.883], [4.456, 0.053, 16.619], [6.707, 2.994, 13.541], [6.082, 7.942, 10.776], [6.825, 6.92, 14.686], [4.198, -0.086, 14.032], [7.599, 9.339, 12.825]]}, "notes_on_the_results": {"known_limit": "Where our DFT code holds a lanthanide's 4f shell in the core, it uses pslibrary's PAW files with an added f projector. That projector was set by agreement with VASP, so a repeat in VASP isn't wholly independent. "}, "run_times": ["melt and quench of 2 cells with the learned potential PET-MAD, 64 runs (153 atoms): 1,889 to 3,567 s each on 4 vCPUs (AMD EPYC, Intel Xeon).", "r²SCAN relaxation in our DFT code, 128 runs (153 atoms): 100 to 646 s each on 16 vCPUs (AMD EPYC, Intel Xeon).", "HSE06 single point in our DFT code, 4 runs (153 atoms): 414 to 759 s each on 16 vCPUs (AMD EPYC)."]}